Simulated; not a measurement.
{"title": "HCl breaking the Ge–Ge back bond of (*Ge)₃GeBr, on Ge(111), with one Br on each top Ge atom", "sort": "cleavage of a back bond", "process": "chemical etching, by neutral molecules or atoms in a vacuum, with no ions, light or solvent", "equation": "(*Ge)₃GeBr + HCl(g) → (*Ge)₂GeBrCl + *GeH", "notation": "A star marks an atom that is bound to the rest of the solid, a dot a dangling bond, and (g) one molecule or atom in the gas.", "surface": "Ge(111), with one Br on each top Ge atom. It was made from the H-ended face, with Br in place of each H.", "molecules": ["HCl, hydrogen chloride"], "series": [{"series": "A molecule breaks one of a surface atom's bonds (the proton's relay: none; the surface: Ge(111), with one Br on each top Ge atom; the site: 1; the bond: to *Ge (a back bond); the atom's end groups: Br; the atom's bonds to the solid: 3)", "what_changes": "the etchant", "here": "HCl"}, {"series": "A molecule breaks one of a surface atom's bonds (the etchant: HCl; the proton's relay: none; the atom's end groups: Br; the atom's bonds to the solid: 3; the kind of bond: one to the solid)", "what_changes": "the surface and its site", "here": "Ge(111), with one Br on each top Ge atom; site 1; (*Ge)₃GeBr; bond to *Ge (a back bond)"}, {"series": "A molecule breaks one of a surface atom's bonds (the etchant: HCl; the proton's relay: none; the surface: Ge(111), with one Br on each top Ge atom; the site: 1; the atom's end groups at first: Br; the kind of bond: one to the solid; the earlier steps' gas: Br₂)", "what_changes": "the number of earlier steps on that atom", "here": "0, (*Ge)₃GeBr, bond to *Ge (a back bond)"}], "method": {"slab": "The slab was cut from the bulk crystal, with 3 bilayers and an H-capped back. The lowest bilayer and its H are held. For this record DFT relaxed all but the 27 held atoms of the slab's 72 (Ge₅₄H₉Br₉), in a periodic cell of 12.00 by 12.00 Å at 120° (1.25 nm²) that is 27.5 Å high.", "dft": "Plane-wave PAW DFT, with a cutoff of 510 eV (around which the plane waves fade out), a 2×2 mesh of k-points shifted from Γ by 0.5 and 0.5 of a step, Gaussian smearing of 0.01 eV and a dipole correction. Each gas is one molecule in a box, at the same cutoff. Structures were converged on r²SCAN+rVV10's own forces, to 0.03 eV/Å unless a doubt says otherwise, by our optimiser, in which a learned potential only chooses the next point. Each energy is then a single point with a search for lower electronic states, magnetic ones included. The values in HSE06-D3(BJ), rev-vdW-DF2 and RPBE are such single points on r²SCAN+rVV10's structures, and not those methods' own minima or saddles. RPBE has no dispersion term, so can put a state that dispersion binds, as it does a large adsorbed molecule, far too high.", "search": "Paths were searched with the potential PET-MAD (PET-MAD-S 1.6, learned from r²SCAN without spin), with D3(BJ) added. From 3 choices of reacting atoms it relaxed 102 poses with the bonds half made, tried to climb from 11 of them to saddles, and drove the bonds from 26 other starts, and found 3 paths, repeats included. 4 of the lowest paths were then tried in DFT. The record gives one that runs downhill from the gas if there is one, and otherwise the lowest, preferring those without side reactions. Each saddle has a negative curvature in DFT, and was followed down on both sides. A lower path, or another reaction altogether, may exist. Any barrier between the gas and the path's start wasn't searched for in DFT. Beside those counts, a second search from 25 new starts, with another learned potential, offered DFT one further path. The path that is given came from it. The lowest product was also sought by a second search, from new starts.", "clusters": "A value “on a cluster” is the slab's in HSE06-D3(BJ), plus the named method's less HSE06-D3(BJ)'s on H16BrClGe7, which is cut from each structure around the reacting atoms, with H on its 15 cut bonds. A gas is its own cluster. Those runs are the DFT code's, all-electron and scalar-relativistic, with the functionals in x2c-TZVPPall with added diffuse functions, and with no counterpoise correction. Whatever the cluster leaves out, such as most of a molecule's binding by dispersion, stays the hybrid's. As a test of the cut, the change from r²SCAN+rVV10 to HSE06-D3(BJ) in the barrier differs by 0.05 eV between cluster and slab, or 2% of that value.", "zero_point_terms": "They are harmonic, from the vibrations of 10 atoms at and around the reacting bonds, with all the others held.", "warnings": "The optimiser's points go through the program's interface for dynamics, which can warn of a trajectory's energy whenever the search jumps to an unrelated structure. A real change of electronic state at a given structure shows against its single point, and is then listed as a doubt."}, "known_errors": ["Where 17 saddles from the same search were set against experiments, mostly for small molecules on silicon and metals, r²SCAN+rVV10's energy from the gas was off by 0.38 eV on average (70% of their mean size), and too low in 16. Against seven measured activation energies of eliminations from silanes, halodisilanes and germanes in the gas, r²SCAN+rVV10 with zero-point terms was off by 0.18 eV on average (8%), and missed our mark on the changes between like reactions (0.28 eV off, or about 100% of their mean size). On those molecules ωB97M-V (7%) and CCSD(T) (5%) met our marks. The highest step of one atom's removal didn't predict the measured activation energies of eight whole etches of Si and SiO₂, and missed our mark. Three of those, all by halogens or their atoms, had a stage for which no path to a stable product was found, and the other five were off by 0.8 eV on average (about 80%).", "In a random 44 steps with a whole barrier, a harder search from another seed moved that by a mean 0.04 eV (3%), and lowered no highest saddle by over 0.05 eV, but in two it found only a barrier 0.3 or 0.5 eV (5 or 48%) higher. Of eight with a partial or stray path, it lowered one by 1.05 eV (75% of those barriers' mean). Of 11 with no barrier, it gave a saddle in one. ", "Energies are electronic ones, extrapolated to no smearing, with no zero-point, thermal or entropy terms and no spin–orbit coupling. They hold for this slab and coverage, and the slab's size wasn't varied for this case."], "reacting_bonds": {"mechanism_searched": "The reacting Ge atom gains Cl, and the Ge atom from which it parts gains H.", "site_and_mechanism": "directly", "bonds_to_form": ["Ge46–Cl73", "Ge40–H74"], "bonds_to_break": ["Cl73–H74", "Ge46–Ge40"]}, "outcome": "One saddle was found on the path.", "values": [{"quantity": "barrier", "definition": "The energy of the saddle less that of the path's start.", "eV": {"r²SCAN+rVV10": 3.31, "HSE06-D3(BJ)": 3.38, "rev-vdW-DF2": 3.15, "RPBE": 3.9, "ωB97M-V on a cluster": 3.6}, "agreement": "The slab's 3 methods with dispersion span 0.23 eV, or 7% of r²SCAN+rVV10's value.", "zero_point_term_to_add_eV": {"r²SCAN+rVV10": -0.06}}, {"quantity": "saddle's energy from the gas", "definition": "The energy of the saddle less that of the reactants apart. It's negative where the saddle lies below the gas's level.", "eV": {"r²SCAN+rVV10": 3.12, "HSE06-D3(BJ)": 3.18, "rev-vdW-DF2": 2.99, "RPBE": 3.94, "ωB97M-V on a cluster": 3.42}, "agreement": "The slab's 3 methods with dispersion agree on the sign, and span 0.19 eV, or 6% of r²SCAN+rVV10's value. RPBE, without dispersion, has the same sign as r²SCAN+rVV10.", "zero_point_term_to_add_eV": {"r²SCAN+rVV10": -0.04}}, {"quantity": "reverse barrier", "definition": "The energy of the saddle less that of the path's end.", "eV": {"r²SCAN+rVV10": 1.36, "HSE06-D3(BJ)": 1.41, "rev-vdW-DF2": 1.25, "RPBE": 1.35, "ωB97M-V on a cluster": 1.69}, "agreement": "The slab's 3 methods with dispersion span 0.16 eV, or 12% of r²SCAN+rVV10's value.", "zero_point_term_to_add_eV": {"r²SCAN+rVV10": -0.09}}, {"quantity": "largest rise", "definition": "Each method's own largest rise from one state to a later one, between the reactants and the products, among the states that it calculated. In r²SCAN+rVV10 it's from the path's start to the saddle.", "eV": {"r²SCAN+rVV10": 3.31, "HSE06-D3(BJ)": 3.38, "rev-vdW-DF2": 3.15, "RPBE": 3.94, "ωB97M-V on a cluster": 3.6}, "agreement": "The slab's 3 methods with dispersion span 0.23 eV, or 7% of r²SCAN+rVV10's value.", "zero_point_term_to_add_eV": {"r²SCAN+rVV10": -0.06}}, {"quantity": "adsorption energy", "definition": "The energy of the path's start less that of the reactants apart. It's negative where the gas binds, before it reacts. Only places near the reacting sites were searched.", "eV": {"r²SCAN+rVV10": -0.19, "HSE06-D3(BJ)": -0.2, "rev-vdW-DF2": -0.16, "RPBE": 0.04, "ωB97M-V on a cluster": -0.18}, "agreement": "The slab's 3 methods with dispersion agree on the sign, and span 0.04 eV, or 21% of r²SCAN+rVV10's value. RPBE, without dispersion, has the opposite sign to r²SCAN+rVV10.", "zero_point_term_to_add_eV": {"r²SCAN+rVV10": 0.02}}, {"quantity": "reaction energy", "definition": "The energy of the path's end less that of the reactants apart. It's negative where the step releases energy. The product is the minimum in which this path ends, and may not be the lowest.", "eV": {"r²SCAN+rVV10": 1.77, "HSE06-D3(BJ)": 1.77, "rev-vdW-DF2": 1.73, "RPBE": 2.59, "ωB97M-V on a cluster": 1.74}, "agreement": "The slab's 3 methods with dispersion agree on the sign, and span 0.04 eV, or 2% of r²SCAN+rVV10's value. RPBE, without dispersion, has the same sign as r²SCAN+rVV10.", "zero_point_term_to_add_eV": {"r²SCAN+rVV10": 0.05}}], "rate_constants": {"about": "log₁₀ of rates in s⁻¹ over one saddle at one site, by harmonic transition-state theory. Each takes its method's energies, and r²SCAN+rVV10's quantum vibrations of the atoms that the zero-point terms cover, with those under 50 cm⁻¹ raised to that. The spread is that of the methods with dispersion. It isn't the whole error, since tunnelling, other paths, anharmonic motion and the other atoms' entropy are left out. None is given where a barrier is too low for the theory, or from a molecule that the method binds by under 3kT. They haven't been checked against measurements, and aren't rates of growth or etching.", "tables": [{"of": "From the gas over the saddle. It's for a free site and an ideal gas at 1 Torr, and holds while adsorbed molecules mostly desorb again. None is given where they would mostly fill the site.", "rates": [{"celsius": 25, "log10_per_second": {"r²SCAN+rVV10": -49.8, "HSE06-D3(BJ)": -50.8, "rev-vdW-DF2": -47.4, "RPBE": -63.5, "ωB97M-V on a cluster": -54.8}, "spread_in_decades": 7.4}, {"celsius": 250, "log10_per_second": {"r²SCAN+rVV10": -27.3, "HSE06-D3(BJ)": -27.9, "rev-vdW-DF2": -26.0, "RPBE": -35.2, "ωB97M-V on a cluster": -30.2}, "spread_in_decades": 4.2}, {"celsius": 600, "log10_per_second": {"r²SCAN+rVV10": -15.3, "HSE06-D3(BJ)": -15.6, "rev-vdW-DF2": -14.5, "RPBE": -20.0, "ωB97M-V on a cluster": -17.0}, "spread_in_decades": 2.5}]}, {"of": "From the path's start over the saddle. The molecule can desorb instead, so this doesn't rank gases by how readily they react.", "rates": [{"celsius": 25, "log10_per_second": {"r²SCAN+rVV10": -44.0, "HSE06-D3(BJ)": -45.1, "rev-vdW-DF2": -41.2, "RPBE": null, "ωB97M-V on a cluster": -48.8}, "spread_in_decades": 7.6}, {"celsius": 250, "log10_per_second": {"r²SCAN+rVV10": -20.5, "HSE06-D3(BJ)": -21.2, "rev-vdW-DF2": -18.9, "RPBE": null, "ωB97M-V on a cluster": -23.3}, "spread_in_decades": 4.4}]}, {"of": "Backwards from the path's end over the saddle.", "rates": [{"celsius": 25, "log10_per_second": {"r²SCAN+rVV10": -8.7, "HSE06-D3(BJ)": -9.6, "rev-vdW-DF2": -6.9, "RPBE": -8.5, "ωB97M-V on a cluster": -14.2}, "spread_in_decades": 7.3}, {"celsius": 250, "log10_per_second": {"r²SCAN+rVV10": 0.7, "HSE06-D3(BJ)": 0.2, "rev-vdW-DF2": 1.7, "RPBE": 0.8, "ωB97M-V on a cluster": -2.5}, "spread_in_decades": 4.2}, {"celsius": 600, "log10_per_second": {"r²SCAN+rVV10": 5.7, "HSE06-D3(BJ)": 5.4, "rev-vdW-DF2": 6.3, "RPBE": 5.8, "ωB97M-V on a cluster": 3.8}, "spread_in_decades": 2.5}]}]}, "notes": ["A separate search over sites and conformers found no product of this equation alone that lies more than 0.05 eV below this path's."], "states": {"about": "All of these are r²SCAN+rVV10's, unless a key names another method. An atom's number is its place in the cell, and a bonded neighbour is any atom within about 1.3 times the sum of the covalent radii, which at a saddle can be a mere contact. Energies count from the surface before the step, with any arriving gas far away. An imaginary wavenumber is from DFT's curvature along a direction that the optimiser's model gave, so its size is a lower limit. Stiff vibrations are the harmonic ones above 1300 cm⁻¹, of the atoms around the reacting bonds alone. Bader's charges are left out where their basins were doubtful, and on a slab with covalent bonds between like atoms, where their signs can mislead. Löwdin's are on another scale, and are too positive by the electrons that their orbitals miss, as their mean shows. A slab's gap and edges are those of the whole thin slab at its k-points, surface states and underside included, so they aren't the material's own. Those points omit Γ, so they can overstate even the slab's gap, and serve only to compare states. Where a molecule has no bound empty level, its LUMO is a state of its box. The dipole is the whole cell's, and is positive where its positive end is on top.", "in_order": [{"state": "the surface before the step", "is": "a minimum", "lengths_Å": {"Ge46–Ge40": 2.44}, "bonded_neighbours_Å": {"Ge40": "Ge50 2.44, Ge46 2.44, Ge49 2.44, Ge31 2.45", "Ge46": "Br64 2.31, Ge39 2.44, Ge40 2.44, Ge37 2.44"}, "loewdin_charges_e": {"Ge40": -0.01, "Ge46": 0.26, "mean of all atoms": 0.03}, "gap_eV": {"r²SCAN+rVV10": 1.31, "HSE06-D3(BJ)": 1.69}, "band_edges_from_the_vacuum_eV": {"r²SCAN+rVV10": {"highest_filled": -5.82, "lowest_empty": -4.51}, "HSE06-D3(BJ)": {"highest_filled": -6.05, "lowest_empty": -4.36}}, "dipole_e_Å": -0.87}, {"state": "the arriving gas", "is": "a molecule of HCl", "lengths_Å": {"Cl73–H74": 1.28}, "stiff_vibrations_per_cm": [2972], "bonded_neighbours_Å": {"Cl73": "H74 1.28", "H74": "Cl73 1.28"}, "loewdin_charges_e": {"Cl73": -0.19, "H74": 0.28, "mean of all atoms": 0.05}, "homo_lumo_gap_eV": {"r²SCAN+rVV10": 7.77, "HSE06-D3(BJ)": 8.29}}, {"state": "the path's start", "is": "a minimum", "energy_eV": -0.19, "lengths_Å": {"Ge46–Cl73": 5.75, "Ge40–H74": 4.8, "Cl73–H74": 1.28, "Ge46–Ge40": 2.44}, "stiff_vibrations_per_cm": [2888], "bonded_neighbours_Å": {"Ge40": "Ge46 2.44, Ge50 2.44, Ge49 2.44, Ge31 2.45", "Ge46": "Br64 2.31, Ge40 2.44, Ge39 2.44, Ge37 2.44", "Cl73": "H74 1.28", "H74": "Cl73 1.28"}, "loewdin_charges_e": {"Ge40": -0.01, "Ge46": 0.26, "Cl73": -0.2, "H74": 0.25, "mean of all atoms": 0.03}, "gap_eV": {"r²SCAN+rVV10": 1.31, "HSE06-D3(BJ)": 1.69}, "dipole_e_Å": -1.1}, {"state": "the saddle", "is": "a saddle", "energy_eV": 3.12, "lengths_Å": {"Ge46–Cl73": 2.31, "Ge40–H74": 1.75, "Cl73–H74": 1.51, "Ge46–Ge40": 3.05}, "angles_deg": {"H74–Cl73–Ge46": 68, "Ge40–Ge46–Cl73": 73, "Cl73–H74–Ge40": 171, "Ge46–Ge40–H74": 46}, "imaginary_wavenumber_per_cm": 515, "bonded_neighbours_Å": {"Ge40": "H74 1.75, Ge31 2.43, Ge50 2.44, Ge49 2.46, Ge46 3.05", "Ge46": "Cl73 2.31, Br64 2.35, Ge39 2.44, Ge37 2.45, Ge40 3.05", "Cl73": "H74 1.51, Ge46 2.31", "H74": "Cl73 1.51, Ge40 1.75"}, "loewdin_charges_e": {"Ge40": -0.18, "Ge46": 0.42, "Cl73": -0.02, "H74": 0.14, "mean of all atoms": 0.03}, "gap_eV": {"r²SCAN+rVV10": 1.09, "HSE06-D3(BJ)": 1.48}, "dipole_e_Å": -0.85}, {"state": "the path's end", "is": "a minimum", "energy_eV": 1.77, "lengths_Å": {"Ge46–Cl73": 2.15, "Ge40–H74": 1.55, "Cl73–H74": 2.72, "Ge46–Ge40": 3.47}, "stiff_vibrations_per_cm": [1969], "bonded_neighbours_Å": {"Ge40": "H74 1.55, Ge31 2.41, Ge50 2.43, Ge49 2.43", "Ge46": "Cl73 2.15, Br64 2.31, Ge39 2.49, Ge37 2.49", "Cl73": "Ge46 2.15", "H74": "Ge40 1.55"}, "loewdin_charges_e": {"Ge40": 0.11, "Ge46": 0.47, "Cl73": -0.17, "H74": -0.07, "mean of all atoms": 0.03}, "gap_eV": {"r²SCAN+rVV10": 1.33, "HSE06-D3(BJ)": 1.73}, "dipole_e_Å": -0.88}]}, "structures": {"about": "Positions in Å of the reacting groups and the atoms that hold them, with the vacuum along +z. The minima and saddles are r²SCAN+rVV10's. The slab is periodic in its plane, so two bonded atoms may be printed a cell apart.", "the path's start": "Ge31 6.00 8.08 11.61; Ge37 2.00 8.08 14.06; Ge39 4.01 4.61 14.06; Ge40 6.00 8.08 14.06; Ge46 4.01 6.92 14.84; Ge49 8.01 6.92 14.84; Ge50 6.01 10.39 14.84; Br64 4.02 6.92 17.15; Cl73 5.96 8.04 20.14; H74 6.08 8.11 18.86", "the saddle": "Ge31 5.99 8.06 11.59; Ge37 1.96 8.14 14.13; Ge39 4.00 4.55 14.14; Ge40 5.92 8.03 14.01; Ge46 3.53 6.65 15.29; Ge49 8.03 6.99 14.75; Ge50 6.03 10.35 14.76; Br64 2.22 5.87 17.08; Cl73 4.95 7.23 17.01; H74 5.51 7.59 15.66", "the path's end": "Ge31 6.10 8.14 11.51; Ge37 1.92 8.03 14.20; Ge39 3.91 4.55 14.20; Ge40 6.03 8.08 13.92; Ge46 3.39 6.56 15.58; Ge49 7.95 6.87 14.81; Ge50 5.92 10.35 14.81; Br64 2.44 6.02 17.61; Cl73 5.05 7.46 16.61; H74 4.70 7.30 13.92"}, "run_times": ["r²SCAN+rVV10 relaxation, with the learned potential PET-MAD choosing the steps, 7 runs (72 to 74 atoms): 46 to 212 s each on 16 vCPUs (AMD EPYC, Intel Xeon).", "r²SCAN+rVV10 single point, with a search for lower electronic states, 10 runs (72 to 74 atoms): 94 to 392 s each on 16 vCPUs (AMD EPYC, Intel Xeon).", "search for the step's paths with the learned potential PET-MAD and D3(BJ) (74 atoms): 4,450 s on 16 vCPUs (AMD EPYC).", "starts for a second search with the learned potential PET-MAD and D3(BJ) (74 atoms): 194 s on 8 vCPUs (AMD EPYC).", "searches for saddles and their ends with a learned potential, and not DFT (74 atoms): 25 s on one shared H100.", "single points on a second search's paths with the learned potential PET-MAD and D3(BJ) (74 atoms): 34 s on 4 vCPUs (Intel Xeon).", "r²SCAN+rVV10 relaxation of a molecule in the DFT code, with the learned potential PET-MAD choosing the steps (2 atoms): 11 s on 8 vCPUs (AMD EPYC).", "r²SCAN+rVV10 single point of a molecule in the DFT code, with a search for lower electronic states (2 atoms): 14 s on 8 vCPUs (AMD EPYC).", "r²SCAN+rVV10 search for saddles and their ends in the DFT code, with the learned potential PET-MAD choosing the steps (74 atoms): 2,263 s on 16 vCPUs (Intel Xeon).", "search for the lowest product with the learned potential PET-MAD and D3(BJ) (74 atoms): 123 s on 16 vCPUs (Intel Xeon).", "first guesses at the step's saddles with the learned potential PET-MAD and D3(BJ) (74 atoms): 233 s on 16 vCPUs (AMD EPYC).", "relaxations with a learned potential, and not DFT (74 atoms): 45 s on one shared H100.", "checks of the proposed structures with the learned potential PET-MAD and D3(BJ) (74 atoms): 26 s on 8 vCPUs (AMD EPYC).", "rev-vdW-DF2 single point of a molecule in the DFT code, with a search for lower electronic states (2 atoms): 8 s on 8 vCPUs (AMD EPYC).", "RPBE single point of a molecule in the DFT code, with a search for lower electronic states (2 atoms): 5 s on 8 vCPUs (AMD EPYC).", "HSE06-D3(BJ) single point of a molecule in the DFT code, with a search for lower electronic states (2 atoms): 11 s on 8 vCPUs (AMD EPYC).", "rev-vdW-DF2 single point, with a search for lower electronic states (72 atoms): 158 s on 16 vCPUs (AMD EPYC).", "RPBE single point, with a search for lower electronic states (72 atoms): 153 s on 16 vCPUs (Intel Xeon).", "HSE06-D3(BJ) single point, with a search for lower electronic states (72 atoms): 23 s on one H100.", "rev-vdW-DF2 single points on 3 structures in the DFT code, with a search for lower electronic states (74 atoms): 653 s on 16 vCPUs (Intel Xeon).", "RPBE single points on 3 structures in the DFT code, with a search for lower electronic states (74 atoms): 264 s on 16 vCPUs (AMD EPYC).", "HSE06-D3(BJ) single points on 3 structures in the DFT code, with a search for lower electronic states (74 atoms): 3,709 s on 16 vCPUs (Intel Xeon).", "r²SCAN+rVV10 force constants by finite differences in the DFT code, 4 runs (72 to 74 atoms): 730 to 1,361 s each on 16 vCPUs (AMD EPYC, Intel Xeon).", "r²SCAN+rVV10 force constants by finite differences in the DFT code (2 atoms): 21 s on 8 vCPUs (AMD EPYC).", "single points of a molecule or a capped cluster in HSE06-D3(BJ), ωB97M-V, r²SCAN+rVV10, in a triple-zeta basis, in the DFT code, 5 runs (2 to 25 atoms): 4 to 57 s each on 8 vCPUs (AMD EPYC)."]}